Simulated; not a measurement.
{"formula": "EuVSi2O7", "space_group": "C2", "property": "electric field gradients and quadrupole couplings", "method": {"name": "r²SCAN+U (U = 1 eV on V)", "program": "dft", "known_error": "In our tests on 74 crystals, none a known magnet or with a U, 83 quadrupole couplings lay typically 10% from the measured ones, but small ones can be far off, and in four salts with nearly degenerate d orbitals Fe's Mössbauer splittings were mostly 1.6 to 3 times too large."}, "notes": ["The gradients are for atoms at rest. Vzz is the tensor's principal value of largest size. A coupling is the size of eQVzz/h, for the isotope's tabulated quadrupole moment Q (Stone, IAEA, INDC(NDS)-0833, 2021). A site's number counts its element's sites in the structure's order.", "Spin–orbit coupling is left out, which can move the gradients at and beside Eu. In our tests it moved some heavy elements' by next to nothing, and Bi's in Bi₂Se₃ by over half.", "The gradients are those of the magnetic state, whose order, uneven filling of the orbitals or slight distortion can give a site a gradient or an asymmetry that the structure's symmetry forbids. Where it makes a site's atoms differ, the largest is given. An NQR line leaves out the hyperfine field of that order, which would split it.", "The remaining notes are on the crystal's structure and ground state.", "r²SCAN can make the volume of a compound of divalent Eu 5% too small. It also binds trivalent Eu too weakly, by about 0.6 eV for each Eu atom beyond its usual error, in our test against measurement.", "r²SCAN+U can choose the wrong magnetic order, or give one to a crystal that really has none."], "caution": "Some of these results are doubtful; see the notes after them.", "values": {"sites": {"Eu": {"Vzz_1e21_V_per_m2": null}, "V": {"Vzz_1e21_V_per_m2": -5.42, "asymmetry": 0.39, "Vzz_axis": "at 71° to its shortest bond (to O)", "isotope": "51V", "quadrupole_coupling_size_MHz": 6.81, "highest_NQR_line_MHz": 1.44}, "Si": {"Vzz_1e21_V_per_m2": -2.85, "asymmetry": 0.92}, "O1": {"Vzz_1e21_V_per_m2": 7.11, "asymmetry": 0.34, "isotope": "17O", "quadrupole_coupling_size_MHz": 4.4, "highest_NQR_line_MHz": 1.29}, "O2": {"Vzz_1e21_V_per_m2": 6.1, "asymmetry": 0.62, "isotope": "17O", "quadrupole_coupling_size_MHz": 3.78, "highest_NQR_line_MHz": 1.06}, "O3": {"Vzz_1e21_V_per_m2": 6.61, "asymmetry": 0.65, "isotope": "17O", "quadrupole_coupling_size_MHz": 4.09, "highest_NQR_line_MHz": 1.15}, "O4": {"Vzz_1e21_V_per_m2": 5.42, "asymmetry": 0.42, "isotope": "17O", "quadrupole_coupling_size_MHz": 3.35, "highest_NQR_line_MHz": 0.974}}}, "structure": {"cell": {"a": 6.723, "b": 8.426, "c": 4.617, "beta": 99.4}, "sites": [["Eu", "2a", 0, 0, 0], ["V", "2a", 0, 0.6006, 0], ["Si", "4c", 0.2175, 0.2765, 0.4243], ["O", "2b", 0, 0.2062, 0.5], ["O", "4c", 0.1279, 0.7843, 0.2706], ["O", "4c", 0.1866, 0.4398, 0.2384], ["O", "4c", 0.2168, 0.6345, 0.7825]], "relaxed_in": "r²SCAN+U (U = 1 eV on V)", "starting_structure": "a calculated one from the Alexandria database"}, "ground_state": {"method": "r²SCAN+U", "program": "dft", "energy_above_hull_meV_per_atom": 63, "magnetic_order": "ferromagnetic", "kind_of_order_is_decided_in_this_method": false}, "notes_on_the_results": {"notes": ["In 10²¹ V/m², Vzz comes out as −21.8 (asymmetry 0.98) at Eu. That isn't given as a value, since the f shell isn't half full, and this calculation can't be relied on for which of its orbitals are filled.", "By Löwdin's projections, V's d orbitals hold 3.12 electrons, and dxy + dx²−y² − (dxz + dyz)/2 − dz² is −0.41, with z along the axis of Vzz. These counts move charge from anions to cations, so they compare only between sites with like neighbours, and to about 0.03 electron. A positive imbalance makes Vzz more positive, but uneven p orbitals, which aren't counted, often outweigh it.", "At Si, O1, O2, O3 and O4, a coarser mesh of k-points may change the gradient by up to a quarter, or by 0.04 × 10²¹ V/m² where it is small.", "Where the asymmetry is near 1, Vzz's sign and axis say little.", "The remaining notes are on the crystal's structure and ground state.", "Its Eu has a moment of about 6 μB, which marks it as trivalent, or nearly so. The real trivalent ion has no moment in its ground state, since its orbital moment, which is left out here, cancels its spin. r²SCAN+U also puts its one empty majority-spin 4f level at or just above the Fermi level, which closes any real gap or makes it far too narrow.", "The magnetic order is undecided, since the lowest states are too close to rank with confidence.", "The electrons with a U may settle in several states, and this is the lowest that a search found in this cell.", "r²SCAN puts europium's filled 4f states too high, which often closes a gap, and then makes its magnetic order unreliable. In that functional the crystal's electrons nearly fill whole bands, so the real one may well be a semiconductor."]}, "run_times": {"this_property": ["r²SCAN+U single point with electric field gradients, 2 runs (11 atoms, spin-polarised): 2.1 min (1,536 k-points) and 2.7 min (768 k-points) on 16 vCPUs.", "r²SCAN+U single point (11 atoms, 768 k-points, spin-polarised): 3.4 min on 16 vCPUs (Intel Xeon).", "Together these used 2.2 vCPU-hours."]}}